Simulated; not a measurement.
{"formula": "Eu2YbSbO6", "space_group": "P2_1/c", "property": "magnetic ground state among collinear orders", "method": {"name": "r²SCAN", "program": "dft", "known_error": "On compounds of Ce, Yb and the actinides in our tests, it told rightly whether a magnet has a net moment or is an antiferromagnet in 29 of 41, and gave moments to 30 of 43 that have no magnetic order. Its competing phases and elements may have used any of our builds. Put on one zero, their energies agreed within 0.13 meV per atom in nine of ten, but about one magnetic run in fifty ended in another state."}, "notes": ["The moments are spins alone, and a site's is that within a sphere whose radius is about 0.4 of its atom's shortest bond.", "The values with spin–orbit coupling rest on a further run, with no atom moved and the spins started along c. All the others leave it out.", "r²SCAN can make the volume of a compound of divalent Eu 5% too small. r²SCAN binds trivalent Yb too weakly, by about 0.6 eV for each Yb atom beyond its usual error, and divalent YbCl₂ by 0.4, in our tests against measurement. It also puts Yb's filled 4f levels too high, which narrows the gap of a compound of divalent Yb or closes it.", "r²SCAN puts europium's filled 4f states too high, so the real gap may be much wider than r²SCAN's."], "caution": "Some of these results are doubtful; see the notes after them.", "values": {"magnetic_order": "ferrimagnetic", "kind_of_order_is_decided_in_this_method": false, "net_moment_μB_per_formula_unit": 13.0, "magnetisation_T": 1.1, "site_moments_μB": {"Eu": 6.57, "Yb": -0.53}, "with_spin_orbit": {"sizes_of_spin_moments_μB": {"Eu": 6.54, "Yb": 0.43}, "net_spin_moment_μB_per_formula_unit": 13.07}, "without_it_on_the_same_k_points": {"sizes_of_spin_moments_μB": {"Eu": 6.57, "Yb": 0.53}, "net_spin_moment_μB_per_formula_unit": 13.0}, "list_of_orders": [{"order": "the ground state's order (spins opposed in all of the Eu–Yb pairs at 3.36 Å, all at 3.49 Å, all at 3.59 Å and none of the Eu–Eu pairs at 5.55 Å)", "energy_meV_per_magnetic_atom": -14.5}, {"order": "spins opposed in all of the Eu–Yb pairs at 3.36 Å, none at 3.49 Å, all at 3.59 Å and half of the Eu–Eu pairs at 5.55 Å", "energy_meV_per_magnetic_atom": -12.6}, {"order": "spins opposed in all of the Eu–Yb pairs at 3.36 Å, all at 3.49 Å, none at 3.59 Å and half of the Eu–Eu pairs at 5.55 Å", "energy_meV_per_magnetic_atom": -11.9}, {"order": "spins opposed in all of the Eu–Yb pairs at 3.36 Å, none at 3.49 Å, none at 3.59 Å and all of the Eu–Eu pairs at 5.55 Å", "energy_meV_per_magnetic_atom": -11.1}, {"order": "parallel spins", "energy_meV_per_magnetic_atom": 0}]}, "structure": {"cell": {"a": 5.74, "b": 5.875, "c": 9.983, "beta": 124.91}, "sites": [["Eu", "4e", 0.2628, 0.0472, 0.7491], ["Yb", "2a", 0, 0, 0], ["Sb", "2d", 0.5, 0, 0.5], ["O", "4e", 0.1705, 0.0329, 0.267], ["O", "4e", 0.2715, 0.6926, 0.0488], ["O", "4e", 0.3668, 0.2229, 0.0547]], "relaxed_in": "r²SCAN", "starting_structure": "a guess, made by putting other elements into another crystal's structure, and relaxing or resizing it with learned potentials"}, "ground_state": {"method": "r²SCAN", "program": "dft", "energy_above_hull_meV_per_atom": 6}, "notes_on_the_results": {"notes": ["By their coarse meshes of k-points, the list's energies can be several meV off.", "The magnetic order is undecided, since the lowest states are too close to rank with confidence. One of them has opposed spins and no net moment, and the values are for another. Spins are opposed in all of the Eu–Yb pairs at 3.35 Å and in all at 3.48 Å. The pairs that O bridges at over 140° are Eu–O–Eu at 5.54 Å (158 to 159°), all parallel.", "This is the lowest state found from 20 collinear starts. The list's distances and energies, per Eu or Yb atom, are from rougher runs with fewer k-points, on the structure relaxed from parallel spins. With the two compared states relaxed and with the full k-points, this state lies 15.1 meV per Eu or Yb atom below parallel spins. The list leaves out further states, from −8.6 up."]}}